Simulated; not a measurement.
{"material": "amorphous SiO₂/largely crystalline HfO₂ with an oxide layer of Mo, at 3.6×10¹⁴ cations/cm²", "family": "thinner and thicker dipole layers between amorphous silica and largely crystalline hafnia", "design": {"dopant": "Mo", "codopant": null, "share": 50, "cations": 4}, "added_cations_1e14_per_cm2": {"Mo": 3.63}, "method": "Learned potentials made this structure. NEP89 quenched the two films, and PET-MAD relaxed them, and then, with every mass set to 25 u, melted the middle of the stack at 5000 K, held it at 3200 K for 4.5 ps, cooled it to 1400 K in 9 ps and then to 100 K, and relaxed it. r²SCAN at 500 eV (PAW, Γ point, dipole correction) then relaxed it for up to 12 steps, towards 0.12 eV/Å. Atoms tagged 0 stayed where the potentials put them, and those tagged 2 moved as one body. The undoped stacks' and crystalline oxides' values were calculated beforehand in the DFT code, with the same PAW files. A threshold shift is the vacuum step of a blank, which is the same stack with a layer of HfO₂, less this stack's. The blank's layer has as many cations as this one. What HSE06 adds to the blank is taken from a blank with eight. No cell was tested for whether bonds still join the silica to the hafnia.", "check_against_measurements": "At this dose the method failed its check. With La, Al and Y, mean shifts from the blank were 0.165 V off, where predicting no shift gives 0.166, though the three came out in the measured order. From the stack with no layer, which wasn't the check's zero, they were 0.05 V off. The measured values were interpolated or scaled from other doses, and the other elements and quantities are unchecked at this one. No measured shift was compared for Mo.", "limits": "There is no silicon channel, gate metal or fixed charge, and the layer was put at the interface by hand. The potentials have no explicit long-range electrostatics. PET-MAD's energies favour large dipoles more than r²SCAN's do, so it probably exaggerates differences between layers. The slab's free faces can set its gap. The melt's height is fixed by an assumed volume for each oxide, which the added thickness mostly repeats.", "note": "This is one small glass. Its step scatters from glass to glass by 0.6 to 1.2 V, depending on the layer, so only the mean of many is a prediction. A state's shares are as the DFT code divides it among the atoms, and another division would give other shares.", "zero_of_the_shifts": "The blank only adds HfO₂ to HfO₂, which should shift nothing, yet its vacuum step lies 0.21 ± 0.05 V from that of the stack with no layer, for an unknown cause. So the zero of these shifts is unsure by about that much, and those from the blank were mostly more negative than the measured ones. This layer's mean shift is negative from the blank and positive from the stack with no layer, so the calculation doesn't show which way it moves a threshold.", "r2SCAN": {"vacuum_step_hafnia_less_silica_eV": -1.493, "slab_gap_eV": 2.404, "highest_filled_state_shares": {"Si": 0.0, "O": 0.93, "Hf": 0.07, "Mo": 0.0}, "lowest_empty_state_shares": {"Si": 0.01, "O": 0.37, "Hf": 0.03, "Mo": 0.59}, "threshold_shift_V": 0.052, "largest_force_left_eV_per_angstrom": 0.581, "dopants": {"Mo": {"effective_coordination_number": 4.08, "oxygen_bond_angstrom": 1.789, "share_of_its_oxygens_on_Si": 0.22, "share_of_its_oxygens_on_Hf": 0.61}}, "Si_O_Si_bridges": 45, "oxygens_on_one_Si": 6, "O_O_bonds": 0}, "structure_from_the_learned_potentials": {"cell_angstrom": [10.5, 10.5, 29.0], "elements": "Si Si Si O O Si O Si O O O O O Si O Si O Si O O O Si O O Si O O O O O Si Si Si O Si Si O Si O O O O Si O Si O O O O O Si Si O O O Si Si O O O Si O O Si O O O O O O O O O O Hf O Hf Hf Hf O O Hf O O O O O O Hf Hf O Hf Hf O O Hf Hf O O Hf Hf Hf O O O Hf O Hf O Hf Hf O O O O O Hf O O Hf O O O O O O O O O O Hf O O O O O Hf O O Hf O O O Hf O O O O O O O O Mo Mo O Mo Mo O O O", "tags": "0111111110000101010111011111001000110011111001111100000000010000100101112111222211211221122121221212212121112212111211221111212112112221212222211111111111111111", "positions_angstrom": [[6.223, 4.49, 6.651], [5.79, 4.23, 9.678], [9.134, 2.166, 11.15], [3.454, 3.222, 11.714], [9.265, 6.432, 17.85], [0.475, 5.678, 10.806], [0.872, 5.061, 9.358], [7.961, 5.8, 11.421], [9.511, 5.308, 11.382], [4.187, 0.811, 6.0], [7.568, 8.087, 6.102], [6.368, 3.982, 8.179], [7.666, 4.291, 5.903], [3.824, 7.502, 11.772], [9.73, 7.758, 7.583], [4.648, 2.173, 11.403], [4.166, 2.169, 8.195], [4.792, 1.34, 14.25], [9.373, 4.705, 7.838], [5.954, 1.573, 15.295], [10.272, 10.468, 13.849], [0.618, 0.221, 12.501], [4.89, 8.663, 6.456], [9.258, 8.953, 19.474], [2.977, 9.712, 13.816], [6.945, 5.049, 10.432], [7.797, 7.319, 10.906], [6.633, 9.611, 10.59], [3.679, 10.112, 8.294], [10.27, 10.38, 7.311], [7.397, 0.027, 9.525], [9.988, 9.17, 8.325], [6.169, 7.696, 6.911], [6.127, 0.39, 8.476], [6.523, 8.052, 10.19], [3.33, 4.784, 11.318], [9.416, 6.224, 5.554], [9.2, 7.764, 6.048], [9.62, 3.199, 10.03], [1.745, 5.107, 11.605], [3.306, 8.326, 13.062], [0.284, 7.236, 10.633], [1.261, 8.478, 10.422], [8.571, 9.499, 9.002], [10.389, 3.931, 8.85], [5.212, 7.648, 11.007], [8.116, 1.217, 10.326], [8.402, 2.863, 12.427], [2.758, 7.928, 10.608], [4.434, 10.296, 14.082], [9.216, 4.729, 6.207], [3.746, 9.859, 6.674], [6.428, 7.874, 8.535], [5.076, 3.48, 6.046], [2.205, 9.547, 6.133], [0.645, 10.102, 5.978], [0.906, 2.618, 6.308], [0.977, 9.071, 8.945], [0.717, 1.18, 5.506], [4.276, 4.875, 9.929], [3.995, 2.358, 6.574], [5.842, 6.102, 6.613], [2.51, 2.918, 6.182], [4.596, 0.791, 8.957], [4.206, 0.87, 10.535], [0.59, 2.769, 7.928], [10.373, 3.712, 5.631], [0.65, 9.484, 11.5], [10.183, 8.895, 5.282], [6.714, 8.918, 18.545], [5.298, 1.873, 12.829], [3.924, 5.952, 12.268], [9.816, 4.7, 21.895], [6.59, 3.47, 17.834], [8.162, 4.911, 18.409], [1.164, 6.096, 20.128], [1.067, 0.565, 22.188], [6.316, 8.473, 23.285], [2.812, 3.227, 23.288], [6.316, 9.947, 21.896], [7.642, 7.478, 15.629], [9.697, 2.315, 19.556], [6.316, 1.975, 21.703], [1.081, 2.124, 15.97], [4.5, 8.464, 19.604], [4.564, 1.93, 23.66], [1.066, 1.935, 23.66], [4.571, 0.688, 19.956], [6.342, 2.198, 19.585], [9.816, 3.229, 23.288], [2.817, 9.95, 21.902], [10.009, 7.159, 19.488], [6.313, 3.225, 23.287], [7.509, 4.134, 15.511], [1.066, 7.183, 23.661], [9.819, 8.478, 23.289], [4.871, 9.856, 18.129], [2.816, 1.977, 21.702], [3.173, 8.803, 17.535], [4.566, 0.563, 22.187], [4.564, 5.812, 22.181], [10.066, 0.779, 15.6], [6.319, 7.223, 21.698], [3.166, 6.025, 17.952], [8.062, 1.93, 23.659], [8.33, 10.127, 18.31], [1.168, 7.16, 16.106], [2.913, 1.902, 19.596], [8.067, 7.18, 23.654], [1.065, 5.816, 22.185], [6.206, 7.288, 19.629], [1.062, 4.377, 23.714], [6.421, 0.9, 17.97], [4.538, 3.254, 19.526], [3.434, 1.966, 14.889], [4.564, 4.371, 23.709], [7.358, 2.168, 16.434], [8.034, 6.169, 20.068], [9.822, 1.979, 21.704], [2.817, 8.476, 23.287], [1.141, 8.151, 18.664], [7.923, 3.4, 19.96], [8.121, 10.355, 16.097], [9.903, 3.926, 18.537], [8.064, 4.373, 23.71], [4.604, 5.953, 20.065], [9.818, 9.95, 21.901], [8.077, 0.829, 20.003], [6.274, 6.008, 18.078], [6.315, 4.697, 21.895], [2.808, 7.203, 19.438], [2.117, 9.529, 15.188], [4.567, 7.178, 23.654], [2.815, 7.227, 21.701], [9.827, 7.229, 21.702], [6.87, 9.176, 13.635], [8.065, 5.812, 22.183], [1.028, 1.235, 19.939], [2.813, 4.699, 21.899], [8.066, 0.562, 22.188], [4.568, 9.62, 23.712], [8.065, 9.622, 23.713], [1.068, 9.625, 23.718], [4.653, 4.814, 18.197], [7.589, 5.39, 12.974], [3.426, 1.065, 17.598], [2.184, 0.34, 12.938], [10.489, 1.463, 11.694], [8.826, 2.189, 14.971], [9.977, 4.591, 14.25], [3.891, 3.856, 16.481], [9.113, 1.508, 17.692], [2.749, 2.468, 16.58], [1.499, 8.644, 16.781], [10.493, 9.747, 16.933], [6.975, 9.0, 15.313], [8.442, 4.02, 13.964], [5.778, 2.81, 10.448], [5.428, 9.249, 16.27], [2.168, 3.16, 18.21]]}, "structure_after_r2SCAN": {"cell_angstrom": [10.5, 10.5, 29.0], "elements": "Si Si Si O O Si O Si O O O O O Si O Si O Si O O O Si O O Si O O O O O Si Si Si O Si Si O Si O O O O Si O Si O O O O O Si Si O O O Si Si O O O Si O O Si O O O O O O O O O O Hf O Hf Hf Hf O O Hf O O O O O O Hf Hf O Hf Hf O O Hf Hf O O Hf Hf Hf O O O Hf O Hf O Hf Hf O O O O O Hf O O Hf O O O O O O O O O O Hf O O O O O Hf O O Hf O O O Hf O O O O O O O O Mo Mo O Mo Mo O O O", "tags": "0111111110000101010111011111001000110011111001111100000000010000100101112111222211211221122121221212212121112212111211221111212112112221212222211111111111111111", "positions_angstrom": [[6.223, 4.49, 6.651], [5.896, 4.204, 9.7], [9.317, 2.072, 11.115], [3.822, 3.226, 11.951], [10.284, 6.316, 17.902], [0.656, 5.597, 10.814], [0.858, 5.115, 9.29], [8.091, 5.852, 11.328], [9.646, 5.367, 11.37], [4.187, 0.811, 6.0], [7.568, 8.087, 6.102], [6.368, 3.982, 8.179], [7.666, 4.291, 5.903], [3.916, 7.551, 11.722], [9.73, 7.758, 7.583], [4.901, 2.122, 11.472], [4.166, 2.169, 8.195], [5.516, 1.05, 14.229], [9.373, 4.705, 7.838], [6.853, 1.081, 15.078], [10.693, 10.635, 13.868], [0.955, 0.296, 12.473], [4.89, 8.663, 6.456], [10.26, 8.853, 19.527], [3.309, 9.804, 13.786], [7.084, 5.061, 10.365], [7.955, 7.361, 10.789], [6.627, 9.601, 10.588], [3.679, 10.112, 8.294], [10.27, 10.38, 7.311], [7.406, 0.027, 9.533], [9.988, 9.17, 8.325], [6.169, 7.696, 6.911], [6.127, 0.39, 8.476], [6.586, 8.039, 10.178], [3.434, 4.674, 11.376], [9.416, 6.224, 5.554], [9.2, 7.764, 6.048], [9.645, 3.209, 10.045], [1.805, 4.693, 11.492], [3.426, 8.386, 13.021], [0.761, 7.166, 10.852], [1.467, 8.52, 10.402], [8.571, 9.499, 9.002], [10.389, 3.931, 8.85], [5.394, 7.492, 11.104], [8.233, 1.147, 10.357], [8.663, 2.761, 12.451], [3.036, 8.164, 10.486], [4.863, 10.103, 14.064], [9.216, 4.729, 6.207], [3.746, 9.859, 6.674], [6.428, 7.874, 8.535], [5.076, 3.48, 6.046], [2.205, 9.547, 6.133], [0.645, 10.102, 5.978], [0.906, 2.618, 6.308], [0.977, 9.071, 8.945], [0.717, 1.18, 5.506], [4.376, 4.787, 10.0], [3.995, 2.358, 6.574], [5.842, 6.102, 6.613], [2.51, 2.918, 6.182], [4.596, 0.791, 8.957], [4.299, 0.924, 10.548], [0.59, 2.769, 7.928], [10.373, 3.712, 5.631], [0.923, 9.515, 11.521], [10.183, 8.895, 5.282], [7.686, 8.855, 18.628], [5.72, 1.664, 12.756], [3.737, 6.011, 12.206], [10.843, 4.617, 21.952], [7.674, 3.365, 17.804], [9.21, 4.766, 18.499], [2.147, 5.97, 20.178], [2.094, 0.482, 22.245], [7.343, 8.391, 23.342], [3.839, 3.144, 23.344], [7.343, 9.864, 21.953], [8.64, 7.525, 15.46], [10.726, 2.181, 19.598], [7.342, 1.892, 21.76], [2.009, 2.147, 16.122], [5.387, 8.34, 19.43], [5.591, 1.848, 23.717], [2.093, 1.852, 23.718], [5.607, 0.602, 20.025], [7.38, 2.08, 19.612], [10.842, 3.146, 23.345], [3.844, 9.867, 21.959], [11.004, 7.072, 19.529], [7.34, 3.143, 23.344], [7.607, 3.737, 15.146], [2.093, 7.1, 23.718], [10.846, 8.395, 23.346], [5.833, 9.785, 18.078], [3.843, 1.895, 21.759], [4.053, 9.012, 17.217], [5.592, 0.481, 22.244], [5.59, 5.729, 22.238], [10.994, 0.771, 15.707], [7.346, 7.141, 21.755], [4.222, 5.948, 17.963], [9.088, 1.848, 23.716], [9.342, 10.021, 18.328], [2.173, 7.21, 16.007], [3.961, 1.842, 19.664], [9.094, 7.098, 23.711], [2.092, 5.734, 22.242], [7.2, 7.212, 19.658], [2.089, 4.295, 23.771], [7.359, 0.803, 17.969], [5.619, 3.18, 19.569], [4.356, 1.83, 15.043], [5.591, 4.289, 23.766], [8.12, 1.974, 16.314], [9.056, 6.096, 20.118], [10.849, 1.897, 21.761], [3.843, 8.393, 23.344], [2.204, 8.042, 18.677], [8.938, 3.296, 20.02], [9.009, 10.34, 16.116], [10.972, 3.84, 18.683], [9.091, 4.29, 23.767], [5.612, 5.871, 20.117], [10.845, 9.867, 21.958], [9.064, 0.714, 20.053], [7.304, 5.911, 18.14], [7.342, 4.614, 21.952], [3.8, 6.985, 19.52], [2.45, 9.81, 15.185], [5.594, 7.096, 23.711], [3.841, 7.144, 21.758], [10.853, 7.146, 21.758], [7.602, 9.15, 13.553], [9.091, 5.729, 22.24], [2.075, 1.144, 20.004], [3.84, 4.617, 21.956], [9.092, 0.479, 22.245], [5.595, 9.538, 23.769], [9.091, 9.539, 23.77], [2.095, 9.543, 23.774], [5.696, 4.708, 18.208], [7.665, 5.433, 12.873], [4.425, 1.045, 17.699], [2.556, 0.444, 12.867], [10.732, 1.445, 11.573], [9.736, 2.291, 15.271], [10.054, 4.793, 14.204], [4.917, 3.776, 16.529], [10.1, 1.403, 17.782], [3.691, 2.448, 16.685], [2.354, 8.648, 16.828], [11.277, 9.674, 17.097], [7.894, 9.022, 15.215], [8.613, 4.088, 13.764], [5.97, 2.786, 10.461], [6.416, 9.086, 16.295], [3.218, 3.153, 18.349]]}, "run_times": ["melt and quench of 2 cells with the learned potential PET-MAD, 64 runs (160 atoms): 2,015 to 5,347 s each on 4 vCPUs (AMD EPYC, Intel Xeon).", "r²SCAN relaxation, 128 runs (160 atoms): 120 to 696 s each on 16 vCPUs (AMD EPYC, Intel Xeon).", "HSE06 single point, 4 runs (160 atoms): 704 to 788 s each on 16 vCPUs (AMD EPYC, Intel Xeon)."]}